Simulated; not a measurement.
{"formula": "AcCrUO6", "space_group": "P-31c", "property": "relaxed structure and formation energy", "method": {"name": "r²SCAN+U (U = 1 eV on Cr and 1 eV on uranium)", "program": "dft", "known_error": "On oxides and halides of Ce and uranium in our tests, it missed measured formation enthalpies by 0.04 eV per atom on average."}, "notes": ["A learned potential took the relaxation's first steps, and DFT finished it. No distortion of lower symmetry was looked for, except any that an order of spins or orbitals brings, so the crystal may be unstable against one.", "The values with spin–orbit coupling rest on a further run, with no atom moved and the spins started along c. All the others leave it out.", "The hull is built from a list of measured and predicted phases of these elements, in the same method. Most of those were relaxed by a learned potential and then loosely by DFT, which in a few left the potential's cell as it was.", "The energies of the metals with a U, and of O₂, F₂ and Cl₂, each have a shift that is fitted to measured formation enthalpies.", "Our list of phases has no other structure of this formula, so none was compared.", "Actinium and uranium have no stable isotopes, so this crystal is radioactive.", "The formation energy isn't corrected for spin–orbit coupling.", "In our tests on oxides, the gap in r²SCAN with a U missed measured ones by 0.5 eV on average, and was about as often too wide as too narrow.", "With spin–orbit coupling a gap in r²SCAN+U is usually too narrow, so it needn't be nearer the real one than the gap without.", "r²SCAN+U can choose the wrong magnetic order, or give one to a crystal that really has none."], "caution": "Some of these results are doubtful; see the notes after them.", "values": {"formation_energy_eV_per_atom": -3.197, "energy_above_hull_meV_per_atom": 8, "band_gap_eV": 1.67, "gap_is_direct": true, "least_direct_gap_eV": 1.67, "density_g_per_cm3": 7.5, "volume_Å3_per_atom": 15.08, "magnetic_order": "antiferromagnetic", "kind_of_order_is_decided_in_this_method": false, "net_moment_μB_per_formula_unit": 0.0, "band_gap_with_spin_orbit_eV": 1.44, "dimensions_of_bonding": 3, "is_polar": false, "nearest_neighbours_Å": {"Cr–O": 2.0, "U–O": 2.08, "Ac–O": 2.54}, "neighbours": {"Cr": "6 O at 2.00 Å [CrO₆ octahedron, angles 83 to 94°]", "Ac": "6 O at 2.54 Å [AcO₆ octahedron, angles 85 to 95°]", "U": "6 O at 2.08 Å [UO₆ octahedron, angles 79 to 94°]", "O": "1 Cr at 2.00 Å, 1 U at 2.08 Å and 1 Ac at 2.54 Å"}, "shortest_distances_of_other_pairs_Å": {"Cr–U": 3.11}, "lowest_mixture_of_other_formulas": [{"formula": "AcCrO4", "space_group": "P2_1/c", "share_of_atoms": 0.333, "formation_energy_eV_per_atom": -2.825, "structure_is_by_analogy": true}, {"formula": "AcUO4", "space_group": "P2_1/c", "share_of_atoms": 0.333, "formation_energy_eV_per_atom": -3.741, "structure_is_by_analogy": true}, {"formula": "CrUO4", "space_group": "Pbcn", "share_of_atoms": 0.333, "formation_energy_eV_per_atom": -3.049, "structure_is_from": "the Materials Project"}], "energy_above_that_mixture_meV_per_atom": 8}, "structure": {"cell": {"a": 5.394, "c": 10.774}, "sites": [["Cr", "2c", "1/3", "2/3", 0.25], ["Ac", "2b", 0, 0, 0], ["U", "2d", "2/3", "1/3", 0.25], ["O", "12i", 0.0116, 0.3738, 0.1466]], "relaxed_in": "r²SCAN+U (U = 1 eV on Cr and 1 eV on uranium)", "before_relaxation": {"source": "a calculated one from the Alexandria database", "space_group": "P-31c", "cell": {"a": 5.452, "c": 10.791}, "sites": [["Cr", "2c", "1/3", "2/3", 0.25], ["Ac", "2b", 0, 0, 0], ["U", "2d", "2/3", "1/3", 0.25], ["O", "12i", 0.0079, 0.3704, 0.1459]]}}, "notes_on_the_results": {"notes": ["The lowest orders that were compared lie within 1 meV per magnetic atom of each other, so in this method the crystal would order only below about 10 K, if at all, unless other pairs of spins couple more strongly.", "Through its 6 O, Cr shares edges with 3 U, and corners with 6 Ac. Through its 6 O, Ac shares corners with 6 Cr and 6 U. Through its 6 O, U shares edges with 3 Cr, and corners with 6 Ac.", "The formation energy is relative to Cr's fitted energy, fcc Ac, uranium's fitted energy and O₂'s fitted energy.", "The magnetic order is undecided, since the lowest states are too close to rank with confidence.", "The gap depends on the order: in r²SCAN+U and on the same k-points, another state, with a net moment of 3.0 μB per formula unit, has a gap that is 0.21 eV narrower.", "Occupations of the d and f shells' natural orbitals, out of 1 for each spin, with U = 1 eV on Cr and 1 eV on uranium: Cr, majority 0.98 × 2, 0.97, 0.31 × 2 and minority 0.24 × 2, 0.10 × 2, 0.08; U, majority 0.30 × 3, 0.14, 0.13 × 2, 0.01 and minority 0.30, 0.27 × 2, 0.12 × 3, 0.02.", "The band gap is direct, at Γ."]}, "run_times": {"relaxation_and_ground_state": ["The learned potential PET-OMat, first guess at the structure, which DFT may not use (18 atoms): 8 s on 4 vCPUs (AMD EPYC).", "r²SCAN+U single point, 6 runs (18 atoms): from 23 s (48 k-points, light settings) to 99 s (100 k-points, spin-polarised, light settings) on 4 vCPUs (Intel Xeon), summing to 5.8 min.", "r²SCAN+U single point, 6 runs (spin-polarised): from 16 s (36 atoms, 24 k-points, light settings) to 2.3 min (36 atoms, 48 k-points, light settings) on 16 vCPUs, summing to 4.7 min.", "r²SCAN+U relaxation (18 atoms, 48 k-points, spin-polarised, 6 steps): 32 s on 16 vCPUs (AMD EPYC).", "r²SCAN+U single point with band energies, 2 runs (18 atoms, 196 k-points, spin-polarised): 35 s (bands at 3 k-points) and 1.8 min (bands at 35 k-points) on 16 vCPUs.", "r²SCAN+U single point with band energies (18 atoms, 32 k-points, bands at 8 k-points, spin-polarised): 85 s on 4 vCPUs (Intel Xeon).", "r²SCAN+U+SOC single point with band energies, 2 runs (18 atoms, 32 k-points): 2.4 min (bands at 8 k-points) and 6.2 min (with a search for the band edges over many further k-points) on 16 vCPUs (Intel Xeon).", "Together these used 4.8 vCPU-hours."]}}